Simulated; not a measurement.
{"formula": "BaSrYSbO6", "space_group": "F-43m", "property": "elastic stiffness", "method": {"name": "r²SCAN, from the stresses under strains of about 1% with the atoms relaxed, at 0 K", "program": "dft", "known_error": "In our tests of r²SCAN on semiconductors and insulators without moments, the bulk modulus was typically 6% from the measured one (167 crystals), and the shear modulus 4%, mostly too high (57)."}, "notes": ["The constants are the independent ones, in Voigt's notation.", "The first three moduli are a polycrystal's, as Hill's means of Reuss's and Voigt's bounds, and they give the sound speeds and the Debye temperature. The hydrostatic bulk modulus is a single crystal's, in the limit of zero pressure. The minimum conductivity is Cahill's estimate of what vibrations alone would carry in the same solid fully disordered, at high temperature, and isn't the crystal's.", "An elastically stable crystal can still have unstable vibrations.", "The values leave out spin–orbit coupling.", "The remaining notes are on the crystal's structure and ground state.", "The gap in r²SCAN is typically 20 to 30% too narrow, by our tests."], "values": {"bulk_modulus_GPa": 142, "shear_modulus_GPa": 69.5, "young_modulus_GPa": 179, "poisson_ratio": 0.29, "elastically_stable": true, "elastic_constants_GPa": {"C11": 286, "C12": 69.3, "C44": 51.1}, "density_g_per_cm3": 6.02, "hydrostatic_bulk_modulus_GPa": 142, "bulk_modulus_bounds_GPa": [142, 142], "shear_modulus_bounds_GPa": [64.8, 74.1], "universal_anisotropy_index": 0.71, "bulk_over_shear_modulus": 2.04, "young_moduli_along_x_y_z_GPa": [259, 259, 259], "linear_compressibilities_along_x_y_z_per_TPa": [2.35, 2.35, 2.35], "longitudinal_sound_speed_km_per_s": 6.24, "transverse_sound_speed_km_per_s": 3.4, "mean_sound_speed_km_per_s": 3.79, "debye_temperature_K": 461, "minimum_lattice_thermal_conductivity_W_per_m_K": 1.2}, "structure": {"cell": {"a": 8.373}, "sites": [["Ba", "4a", 0, 0, 0], ["Sr", "4b", 0.5, 0.5, 0.5], ["Y", "4c", 0.25, 0.25, 0.25], ["Sb", "4d", 0.75, 0.75, 0.75], ["O", "24g", 0.5135, 0.25, 0.25]], "relaxed_in": "r²SCAN", "starting_structure": "a calculated one from the Materials Project"}, "ground_state": {"method": "r²SCAN", "program": "dft", "energy_above_hull_meV_per_atom": 27, "magnetic_order": "none"}, "notes_on_the_results": {"notes": ["The remaining notes are on the crystal's structure and ground state.", "Another structure of this formula, one from the Materials Project in space group P222, lies 12 meV per atom below the crystal."]}, "run_times": {"this_property": ["r²SCAN relaxation in a fixed cell for the elastic constants, 3 runs (10 atoms, 5×5×5 k-mesh): from 5 s (1 step) to 40 s (6 steps) on 4 vCPUs, summing to 67 s."]}}